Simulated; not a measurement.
{"formula": "LaCu2SnSb", "space_group": "P4/nmm", "property": "Bader charges", "method": {"name": "r²SCAN, with Bader's analysis of the density", "program": "our DFT code", "known_error": "In our tests on over 100 crystals, our DFT code's and VASP's mean charges of an element differed by 0.01 e in the median, and by about 0.3 e at most, in perchlorates, where our DFT code's match a calculation with all the electrons."}, "notes": ["Sites are numbered by element in the order of the structure's list, and are given only where an element's atoms differ by 0.05 e or more.", "A Bader charge is not an oxidation state: in a salt it's usually smaller, and in an alloy it also counts how the atoms share the space.", "Our own script averages the atoms' charges, and gives any maximum of the density on a bond between two like atoms of a non-metal or metalloid to those atoms.", "Electrons between the atoms, as in an electride, count as an atom's unless the density has a maximum there.", "The values leave out spin–orbit coupling.", "The remaining notes are on the crystal's structure and ground state.", "r²SCAN puts grey tin, the reference for Sn, about 0.1 eV per atom too far below white tin, the metal (against the real difference in Mehl et al., arXiv:2010.07168). So a metal's formation energy can be about 0.1 eV too high for each Sn atom, as our fit to measured intermetallics also finds, with a wide scatter. That changes its energy above the hull only where elemental Sn is a competing phase."], "structure": {"origin_choice": 2, "cell": {"a": 4.471, "c": 10.761}, "sites": [["La", "2c", 0.25, 0.25, 0.2449], ["Cu", "2a", 0.75, 0.25, 0], ["Cu", "2c", 0.25, 0.25, 0.6333], ["Sn", "2b", 0.75, 0.25, 0.5], ["Sb", "2c", 0.25, 0.25, 0.8684]], "relaxed_in": "r²SCAN", "starting_structure": "a calculated one from the Open Quantum Materials Database"}, "values": {"mean_charges_e": {"La": 1.54, "Cu": -0.25, "Sn": -0.27, "Sb": -0.77}, "charges_of_unlike_sites_e": {"Cu1": -0.09, "Cu2": -0.4}, "mean_basin_volumes_Å3": {"La": 23.3, "Cu": 16.0, "Sn": 24.5, "Sb": 27.9}}, "ground_state": {"method": "r²SCAN", "program": "our DFT code", "energy_above_hull_meV_per_atom": 17, "magnetic_order": "none"}, "run_times": {"this_property": ["Our DFT code, r²SCAN single point with Bader charges (10 atoms, 384 k-points): 27 s on 4 vCPUs (AMD EPYC)."]}}